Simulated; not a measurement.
{"formula": "RbK2GeF8", "space_group": "P2/m", "property": "Bader charges", "method": {"name": "r²SCAN, with Bader's analysis of the density", "program": "our DFT code", "known_error": "In our tests on over 100 crystals, our DFT code's and VASP's mean charges of an element differed by 0.01 e in the median, and by about 0.3 e at most, in perchlorates, where our DFT code's match a calculation with all the electrons."}, "notes": ["Sites are numbered by element in the order of the structure's list, and are given only where an element's atoms differ by 0.05 e or more.", "A Bader charge is not an oxidation state: in a salt it's usually smaller, and in an alloy it also counts how the atoms share the space.", "Our own script averages the atoms' charges, and gives any maximum of the density on a bond between two like atoms of a non-metal or metalloid to those atoms.", "The remaining notes are on the crystal's structure and ground state.", "Where the moments lie on non-metals, the gap in r²SCAN can be far narrower than a hybrid functional's.", "r²SCAN can choose the wrong magnetic order, or give one to a crystal that really has none."], "values": {"mean_charges_e": {"Rb": 0.93, "K": 0.91, "Ge": 2.78, "F": -0.69}, "charges_of_unlike_sites_e": {"F1": -0.77, "F2": -0.45, "F3": -0.77}, "mean_basin_volumes_Å3": {"Rb": 26.7, "K": 18.1, "Ge": 5.4, "F": 15.1}}, "structure": {"cell": {"a": 4.755, "b": 5.537, "c": 7.595, "beta": 106.83}, "sites": [["Rb", "1a", 0, 0, 0], ["K", "2n", 0.402, 0.5, 0.7001], ["Ge", "1c", 0, 0, 0.5], ["F", "2m", 0.3127, 0, 0.7056], ["F", "2n", 0.1966, 0.5, 0.9857], ["F", "4o", 0.1639, 0.2322, 0.3953]], "relaxed_in": "r²SCAN", "starting_structure": "a calculated one from the Alexandria database"}, "ground_state": {"method": "r²SCAN", "program": "our DFT code", "energy_above_hull_meV_per_atom": 17, "magnetic_order": "antiferromagnetic"}, "run_times": {"this_property": ["Our DFT code, r²SCAN single point with Bader charges (24 atoms, 96 k-points, spin-polarised): 29 s on 16 vCPUs (Intel Xeon)."]}}